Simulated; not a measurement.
{"formula": "Li4NiSi2O7", "space_group": "P1", "property": "electric field gradients and quadrupole couplings", "method": {"name": "r²SCAN+U (U = 2.4 eV on Ni)", "program": "our DFT code", "known_error": "In our tests on 74 crystals, none a known magnet or with a U, 83 quadrupole couplings lay typically 10% from the measured ones, but small ones can be far off, and in four salts with nearly degenerate d orbitals Fe's Mössbauer splittings were mostly 1.6 to 3 times too large."}, "notes": ["The gradients are for atoms at rest. Vzz is the tensor's principal value of largest size. A coupling is the size of eQVzz/h, for the isotope's tabulated quadrupole moment Q (Stone, IAEA, INDC(NDS)-0833, 2021). A site's number counts its element's sites in the structure's order.", "The gradient at Ni is less sure than the known error says. In our repeats of gradients over 0.3 × 10²¹ V/m² that passed our other checks, our DFT code's and VASP's sizes differed by over a quarter at 17 of 48 sites of Ni and 12 of 44 of Ir, against 4% of all others.", "The gradients are those of the magnetic state, whose order, uneven filling of the orbitals or slight distortion can give a site a gradient or an asymmetry that the structure's symmetry forbids. Where it makes a site's atoms differ, the largest is given. An NQR line leaves out the hyperfine field of that order, which would split it.", "The remaining notes are on the crystal's structure and ground state.", "In our tests on oxides of divalent Mn or Ni, the gap in r²SCAN with a U was mostly too narrow, by up to 1.8 eV.", "r²SCAN+U can choose the wrong magnetic order, or give one to a crystal that really has none."], "caution": "Some of these results are doubtful; see the notes after them.", "structure": {"cell": {"a": 4.449, "b": 5.204, "c": 6.704, "alpha": 98.72, "beta": 91.49, "gamma": 114.73}, "sites": [["Li", "1a", 0, 0, 0], ["Li", "1a", 0.1281, 0.2699, 0.4215], ["Li", "1a", 0.4226, 0.863, 0.2958], ["Li", "1a", 0.5796, 0.1521, 0.7072], ["Ni", "1a", 0.3083, 0.6005, 0.8651], ["Si", "1a", 0.7204, 0.4146, 0.1417], ["Si", "1a", 0.8801, 0.7164, 0.5647], ["O", "1a", 0.0538, 0.6701, 0.0839], ["O", "1a", 0.2047, 0.9735, 0.5101], ["O", "1a", 0.4215, 0.3052, 0.9596], ["O", "1a", 0.6057, 0.5627, 0.353], ["O", "1a", 0.7005, 0.834, 0.7406], ["O", "1a", 0.7855, 0.1502, 0.195], ["O", "1a", 0.9644, 0.4627, 0.6315]], "relaxed_in": "r²SCAN+U (U = 2.4 eV on Ni)", "starting_structure": "a calculated one from the Materials Project"}, "values": {"sites": {"Li1": {"Vzz_1e21_V_per_m2": 0.062, "asymmetry": 0.48, "Vzz_axis": "at 86° to its shortest bond (to O)", "isotope": "7Li", "quadrupole_coupling_size_MHz": 0.06, "highest_NQR_line_MHz": 0.031}, "Li2": {"Vzz_1e21_V_per_m2": 0.144, "asymmetry": 0.91, "Vzz_axis": "at 70° to its shortest bond (to O)", "isotope": "7Li", "quadrupole_coupling_size_MHz": 0.14, "highest_NQR_line_MHz": 0.079}, "Li3": {"Vzz_1e21_V_per_m2": -0.167, "asymmetry": 0.65, "Vzz_axis": "at 28° to its shortest bond (to O)", "isotope": "7Li", "quadrupole_coupling_size_MHz": 0.162, "highest_NQR_line_MHz": 0.086}, "Li4": {"Vzz_1e21_V_per_m2": -0.096, "asymmetry": 0.77, "Vzz_axis": "at 27° to its shortest bond (to O)", "isotope": "7Li", "quadrupole_coupling_size_MHz": 0.092, "highest_NQR_line_MHz": 0.051}, "Ni": {"Vzz_1e21_V_per_m2": -9.51, "asymmetry": 0.3, "isotope": "61Ni", "quadrupole_coupling_size_MHz": 37.3, "highest_NQR_line_MHz": 18.9}, "Si1": {"Vzz_1e21_V_per_m2": 3.17, "asymmetry": 0.55}, "Si2": {"Vzz_1e21_V_per_m2": 3.15, "asymmetry": 0.58}, "O1": {"Vzz_1e21_V_per_m2": 5.35, "asymmetry": 0.59, "isotope": "17O", "quadrupole_coupling_size_MHz": 3.31, "highest_NQR_line_MHz": 0.938}, "O2": {"Vzz_1e21_V_per_m2": 4.66, "asymmetry": 0.03, "isotope": "17O", "quadrupole_coupling_size_MHz": 2.88, "highest_NQR_line_MHz": 0.864}, "O3": {"Vzz_1e21_V_per_m2": 5.15, "asymmetry": 0.9, "isotope": "17O", "quadrupole_coupling_size_MHz": 3.19, "highest_NQR_line_MHz": 0.857}, "O4": {"Vzz_1e21_V_per_m2": 6.81, "asymmetry": 0.76, "isotope": "17O", "quadrupole_coupling_size_MHz": 4.21, "highest_NQR_line_MHz": 1.16}, "O5": {"Vzz_1e21_V_per_m2": 5.31, "asymmetry": 0.63, "isotope": "17O", "quadrupole_coupling_size_MHz": 3.29, "highest_NQR_line_MHz": 0.925}, "O6": {"Vzz_1e21_V_per_m2": 4.3, "asymmetry": 0.19, "isotope": "17O", "quadrupole_coupling_size_MHz": 2.66, "highest_NQR_line_MHz": 0.793}, "O7": {"Vzz_1e21_V_per_m2": 5.43, "asymmetry": 0.81, "isotope": "17O", "quadrupole_coupling_size_MHz": 3.36, "highest_NQR_line_MHz": 0.917}}}, "ground_state": {"method": "r²SCAN+U", "program": "our DFT code", "energy_above_hull_meV_per_atom": 45, "magnetic_order": "antiferromagnetic"}, "notes_on_the_results": {"notes": ["Where the asymmetry is near 1, Vzz's sign and axis say little.", "The remaining notes are on the crystal's structure and ground state.", "Another structure of this formula, one from the Materials Project in space group Cc, lies 9 meV per atom below the crystal.", "The electrons with a U may settle in several states, and this is the lowest that a search found in this cell."]}, "run_times": {"this_property": ["Our DFT code, r²SCAN+U single point with electric field gradients (28 atoms, 147 k-points, spin-polarised): 57 s on 16 vCPUs (Intel Xeon)."]}}